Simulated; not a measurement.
{"formula": "AgTiMoO6", "space_group": "P1", "property": "electronic permittivity and Born charges", "method": {"name": "HSE06 perturbation theory, with the ions held, on the structure from r²SCAN, in its magnetic order", "program": "dft", "known_error": "In our tests of HSE06 on 15 magnetic insulators, beside four in which it gave no value or didn't finish, the electronic permittivity was typically 6% from the measured one, and no crystal's mean error was much over 10%, except in two compounds of Eu, whose values were 20 and 51% too high, but no tested crystal had a moment on a 4d or 5d metal."}, "notes": ["The indices and the reflectance, at normal incidence, hold well below the gap and above the vibrations, and the polarisability is by Clausius and Mossotti's relation. A single permittivity is a mean over directions, and the single index and the reflectance follow from the mean electronic permittivity. The principal indices are listed lowest first, and the birefringence is their spread.", "Tensors have x along a and y in the plane of a and b, and a Born tensor is that of the atom at its site's listed position, with a row for each direction of the field. An element's sites are numbered in the structure's order.", "The structure's stability wasn't tested in HSE06.", "The remaining notes are on the crystal's structure and ground state.", "r²SCAN can choose the wrong magnetic order, or give one to a crystal that really has none."], "caution": "Some of these results are doubtful; see the notes after them.", "structure": {"cell": {"a": 4.776, "b": 5.063, "c": 5.097, "alpha": 117.47, "beta": 93.74, "gamma": 93.27}, "sites": [["Ag", "1a", 0, 0, 0], ["Ti", "1a", 0.5609, 0.6694, 0.3376], ["Mo", "1a", 0.4619, 0.331, 0.6593], ["O", "1a", 0.2795, 0.5983, 0.6009], ["O", "1a", 0.283, 0.9848, 0.3486], ["O", "1a", 0.2957, 0.3365, 0.9819], ["O", "1a", 0.7276, 0.6511, 0.0103], ["O", "1a", 0.7292, 0.0171, 0.6588], ["O", "1a", 0.7302, 0.3943, 0.4165]], "relaxed_in": "r²SCAN", "starting_structure": "a calculated one from the Alexandria database"}, "values": {"electronic_permittivity": 6.48, "refractive_index": 2.55, "principal_refractive_indices": [2.169, 2.64, 2.788], "birefringence": 0.619, "reflectance_below_the_gap": 0.19, "electronic_polarisability_Å3_per_formula_unit": 16.8, "electronic_permittivity_tensor": [[5.73, 0.9, 0.73], [0.9, 7.04, -0.85], [0.73, -0.85, 6.68]], "born_charges_e": [{"site": "Ag", "mean": 2.71, "tensor": [[2.96, 0.44, 0.62], [0.53, 2.7, -0.28], [0.54, -0.86, 2.47]]}, {"site": "Ti", "mean": 5.24, "tensor": [[2.62, 0.45, -0.1], [-0.09, 6.37, -1.09], [0.1, 0.01, 6.73]]}, {"site": "Mo", "mean": 7.32, "tensor": [[5.34, 0.45, -0.16], [0.7, 8.38, -0.87], [0.03, 0.03, 8.23]]}, {"site": "O1", "mean": -2.06, "tensor": [[-1.36, 0.56, 0.1], [0.42, -3.3, 0.92], [0.2, 0.73, -1.51]]}, {"site": "O2", "mean": -2.6, "tensor": [[-1.89, 0.12, -1.21], [0.39, -2.67, -0.89], [-1.23, -1.05, -3.26]]}, {"site": "O3", "mean": -2.69, "tensor": [[-2.06, -1.31, 0.85], [-1.4, -2.26, 1.01], [0.61, 0.53, -3.76]]}, {"site": "O4", "mean": -2.73, "tensor": [[-1.9, -1.1, 0], [-1.45, -2.33, 0.36], [0.3, 0.12, -3.97]]}, {"site": "O5", "mean": -2.66, "tensor": [[-2.03, 0.8, -0.81], [0.88, -3.1, -0.61], [-1.04, -0.74, -2.86]]}, {"site": "O6", "mean": -2.52, "tensor": [[-1.68, -0.41, 0.7], [0.01, -3.79, 1.44], [0.49, 1.23, -2.08]]}]}, "ground_state": {"method": "r²SCAN", "program": "dft", "energy_above_hull_meV_per_atom": 82, "magnetic_order": "antiferromagnetic"}, "notes_on_the_results": {"notes": ["Where the gap without exact exchange is narrow or closed, as it is here, HSE06's electronic permittivity can be far off.", "The remaining notes are on the crystal's structure and ground state.", "Without a U, the gap in r²SCAN of a compound with moments on an open d shell can be several times too narrow."]}, "run_times": {"this_property": ["HSE06 single point (18 atoms, 40 k-points, spin-polarised): 54 s on 16 vCPUs (Intel Xeon).", "HSE06 DFPT permittivity and Born charges with their ground state (18 atoms, 40 k-points, further k-points of its own for the field's response, spin-polarised): 18 min on 32 vCPUs (Intel Xeon).", "Together these used 9.6 vCPU-hours."]}}